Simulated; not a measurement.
{"formula": "Ag8TeSe2", "space_group": "Cm", "property": "orbital make-up of the electronic states", "method": {"name": "r²SCAN, with Löwdin's projections of the states", "program": "our DFT code", "known_error": "In our tests on 61 crystals, our DFT code and VASP agreed within 0.05 eV on a centre and 1 point on a share nine times in ten, but another choice of orbitals often changes a share by 10 to 60% of itself, and typically moves a centre by 0.1 eV, or by 0.3 for an early metal's d and 0.7 for a metal's p."}, "notes": ["Our DFT code projects the states on free atoms' orbitals, made orthogonal by Löwdin's method, and our own script averages over energy, so counts and shares are approximate.", "A shell's centre is the mean energy of the middle 80% of its filled states, over all its element's atoms, and its marks are the means around their 10% and 90% points. Its count includes its share of the bonds, so a formally empty shell has one too.", "Energies are from the Fermi level, and states are counted down to −12 eV, or −17 for Te 5s, Te 5p and Se 4p. A shell may have gaps between its marks, so its centre is a mean and needn't be a level. Weight in a distant band can pull a mark far out, and the centre too.", "Densities of states are of both spins, and are converged to about 5%, except beside narrow peaks and in dips. Those at the Fermi level are averaged over about 0.1 eV, so beside a steep edge they take in its tail.", "These states are calculated without spin–orbit coupling, which would split Se 4p and Te 5p.", "The remaining notes are on the crystal's structure and ground state.", "r²SCAN puts Cu's and Ag's filled d levels too high, so such a compound's gap is typically 0.6 to 1.1 eV too narrow, and can close."], "caution": "Some of these results are doubtful; see the notes after them.", "structure": {"cell": {"a": 7.684, "b": 15.16, "c": 4.364, "beta": 114.86}, "sites": [["Ag", "2a", 0, 0, 0], ["Ag", "2a", 0.2781, 0, 0.7041], ["Ag", "4b", 0.007, 0.1428, 0.5043], ["Ag", "4b", 0.2122, 0.3623, 0.7892], ["Ag", "4b", 0.3126, 0.1142, 0.2271], ["Te", "2a", 0.7051, 0, 0.2565], ["Se", "4b", 0.3818, 0.2118, 0.7687]], "relaxed_in": "r²SCAN", "starting_structure": "a calculated one from the Alexandria database"}, "values": {"filled_shells": {"Ag 4d": {"electrons_per_atom": 9.9, "centre_eV": -4.57, "lower_mark_eV": -5.8, "upper_mark_eV": -3.3}, "Te 5s": {"electrons_per_atom": 1.9, "centre_eV": -11.86, "lower_mark_eV": -12.2, "upper_mark_eV": -6.5}, "Te 5p": {"electrons_per_atom": 4.7, "centre_eV": -3.48, "lower_mark_eV": -6.1, "upper_mark_eV": -0.9}, "Se 4p": {"electrons_per_atom": 4.9, "centre_eV": -3.25, "lower_mark_eV": -6.0, "upper_mark_eV": -0.9}}, "states_at_the_fermi_level_per_eV_per_atom": 0.08, "mean_states_per_eV_per_atom_in_ranges_from_the_fermi_level": {"−1.5 to 0 eV": 0.34, "−0.3 to 0 eV": 0.11, "0 to 0.3 eV": 0.067, "0 to 1.5 eV": 0.21}, "shares_at_the_fermi_level_percent": {"Te 5p": 21, "Se 4p": 18, "Ag 4d": 13, "the rest": 47}, "states_at_the_fermi_level_per_eV_per_atom_of_its_element": {"Ag 4d": 0.015, "Te 5s": 0.002, "Te 5p": 0.19, "Se 4p": 0.08}}, "ground_state": {"method": "r²SCAN", "program": "our DFT code", "energy_above_hull_meV_per_atom": 60, "magnetic_order": "none"}, "notes_on_the_results": {"notes": ["Within 1.5 eV of the Fermi level the density of states, per eV and atom and averaged over about 0.1 eV, is highest (0.55) at −1.45 eV. Within 1.5 eV of the Fermi level it is lowest (0.064) at +0.10 eV.", "The rest of the states lies in shells that aren't named, such as most elements' outer s, or in no orbital, as between the atoms. At the Fermi level it is so large that the named shells are a poor description. Most metals' empty p shells aren't projected on, so their neighbours' counts and shares take in part of that weight.", "The remaining notes are on the crystal's structure and ground state.", "The crystal's relaxation moved far from the starting structure."]}, "run_times": {"this_property": ["Our DFT code, r²SCAN single point with density of states (11 atoms, 9×9×9 k-mesh, 16×16×16 k-mesh for the density of states): 3.1 min on 16 vCPUs (AMD EPYC)."]}}